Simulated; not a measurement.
{"formula": "Rb2BaOsO6", "space_group": "R-3", "property": "orbital make-up of the electronic states", "method": {"name": "r²SCAN, with Löwdin's projections of the states", "program": "our DFT code", "known_error": "In our tests on 61 crystals, our DFT code and VASP agreed within 0.05 eV on a centre and 1 point on a share nine times in ten, but another choice of orbitals often changes a share by 10 to 60% of itself, and typically moves a centre by 0.1 eV, or by 0.3 for an early metal's d and 0.7 for a metal's p."}, "notes": ["Our DFT code projects the states on free atoms' orbitals, made orthogonal by Löwdin's method, and our own script averages over energy, so counts and shares are approximate.", "A shell's centre is the mean energy of the middle 80% of its filled states, over all its element's atoms, and its marks are the means around their 10% and 90% points. Its count includes its share of the bonds, so a formally empty shell has one too.", "What a shell has below the lowest energy that is counted, as in the 2s bands of N, O and F, is left out, so its count can be short.", "Energies are from the valence-band top, and states are counted down to −12 eV, or −17 for Rb 4p and Ba 5p. A shell may have gaps between its marks, so its centre is a mean and needn't be a level. Weight in a distant band can pull a mark far out, and the centre too.", "The shares of the highest filled and the lowest empty state are means over any states that are degenerate with them. Those within 0.3 eV can differ, since a flatter band nearby can outweigh that state.", "The rest of the states lies in shells that aren't named, such as most elements' outer s, or in no orbital, as between the atoms. Most metals' empty p shells aren't projected on, so their neighbours' counts and shares take in part of that weight.", "The empty d shell of Ba is projected on for the shares, and not for the counts.", "The d shell of Ba is wide enough to take in part of the neighbours' states, so its weight in the filled states can be too high.", "These states are calculated without spin–orbit coupling, which would split Ba 5p, Os 5d and Rb 4p.", "The remaining notes are on the crystal's structure and ground state.", "The gap in r²SCAN is typically 20 to 30% too narrow, by our tests."], "structure": {"cell": {"a": 6.298, "c": 15.392}, "sites": [["Rb", "6c", 0, 0, 0.2502], ["Ba", "3a", 0, 0, 0], ["Os", "3b", 0, 0, 0.5], ["O", "18f", 0.0571, 0.5142, 0.236]], "relaxed_in": "r²SCAN", "starting_structure": "a calculated one from the Alexandria database"}, "values": {"filled_shells": {"Rb 4p": {"electrons_per_atom": 6.0, "centre_eV": -9.42, "lower_mark_eV": -9.5, "upper_mark_eV": -9.3}, "Ba 5p": {"electrons_per_atom": 5.8, "centre_eV": -10.47, "lower_mark_eV": -10.6, "upper_mark_eV": -8.1}, "Os 5d": {"electrons_per_atom": 4.6, "centre_eV": -5.28, "lower_mark_eV": -5.6, "upper_mark_eV": -5.2}, "O 2p": {"electrons_per_atom": 4.9, "centre_eV": -1.86, "lower_mark_eV": -5.3, "upper_mark_eV": -0.2}}, "shares_within_0.3_eV_of_the_valence_band_top_percent": {"O 2p": 98, "Ba 5d": 1, "the rest": 1}, "shares_within_0.3_eV_of_the_conduction_band_bottom_percent": {"Os 5d": 42, "O 2p": 40, "Ba 5d": 12, "the rest": 5}, "shares_of_the_highest_filled_state_percent": {"O 2p": 99, "the rest": 1}, "shares_of_the_lowest_empty_state_percent": {"Os 5d": 43, "O 2p": 34, "Ba 5d": 17, "the rest": 5}}, "ground_state": {"method": "r²SCAN", "program": "our DFT code", "energy_above_hull_meV_per_atom": 4, "magnetic_order": "none"}, "notes_on_the_results": {"notes": ["The highest energy at which Rb 4p holds most of the states is −9.30 eV, and the next band begins 3.45 eV above that. The highest energy at which Ba 5p holds most of the states is −10.35 eV, and the next band begins 0.70 eV above that."]}, "run_times": {"this_property": ["Our DFT code, r²SCAN single point with density of states, 2 runs (10 atoms, 5×5×5 k-mesh, 11×11×11 k-mesh for the density of states): 17 to 20 s each on 16 vCPUs (Intel Xeon).", "Of these, the runs added for the analysis of the shells (methods run: r²SCAN) used 5.3 vCPU-minutes.", "Of these, the runs added for the analysis of the band edges (methods run: r²SCAN) used 4.5 vCPU-minutes.", "A calculation may also rest on runs that weren't added for it."]}}